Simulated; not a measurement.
{"formula": "Zr2NbRh5", "space_group": "Pbam", "property": "electric field gradients and quadrupole couplings", "method": {"name": "r²SCAN", "program": "dft", "known_error": "In our tests on 74 crystals, 83 quadrupole couplings of various elements lay typically 10% from the measured ones, and within 25% four times in five, though small ones can be far off."}, "notes": ["The gradients are for atoms at rest. Vzz is the tensor's principal value of largest size. A coupling is the size of eQVzz/h, for the isotope's tabulated quadrupole moment Q (Stone, IAEA, INDC(NDS)-0833, 2021). A site's number counts its element's sites in the structure's order."], "caution": "Some of these results are doubtful; see the notes after them.", "values": {"sites": {"Zr": {"Vzz_1e21_V_per_m2": -1.39, "asymmetry": 0.02, "isotope": "91Zr", "quadrupole_coupling_size_MHz": 5.93, "highest_NQR_line_MHz": 1.78}, "Nb": {"Vzz_1e21_V_per_m2": 5.45, "asymmetry": 0.64, "Vzz_axis": "towards a neighbouring Rh", "isotope": "93Nb", "quadrupole_coupling_size_MHz": 42.2, "highest_NQR_line_MHz": 6.8}, "Rh1": {"Vzz_1e21_V_per_m2": -7.15, "asymmetry": 0.15}, "Rh2": {"Vzz_1e21_V_per_m2": 2.44, "asymmetry": 0.49}, "Rh3": {"Vzz_1e21_V_per_m2": -7.41, "asymmetry": 0.38}}}, "structure": {"cell": {"a": 5.569, "b": 10.864, "c": 4.254}, "sites": [["Zr", "4g", 0.1597, 0.3537, 0], ["Nb", "2b", 0, 0, 0.5], ["Rh", "2d", 0, 0.5, 0.5], ["Rh", "4g", 0.1801, 0.1031, 0], ["Rh", "4h", 0.0935, 0.7611, 0.5]], "relaxed_in": "r²SCAN", "starting_structure": "a guess, made by putting other elements into another crystal's structure, and relaxing or resizing it with learned potentials"}, "ground_state": {"method": "r²SCAN", "program": "dft", "energy_above_hull_meV_per_atom": 0, "magnetic_order": "none"}, "notes_on_the_results": {"notes": ["By Löwdin's projections, Nb's d orbitals hold 4.04 electrons, and dxy + dx²−y² − (dxz + dyz)/2 − dz² is +0.09, with z along the axis of Vzz. These counts move charge from anions to cations, so they compare only between sites with like neighbours, and to about 0.03 electron. A positive imbalance makes Vzz more positive, but uneven p orbitals, which aren't counted, often outweigh it.", "At Zr, Rh1, Rh2 and Rh3, a coarser mesh of k-points may change the gradient by up to a quarter, or by 0.04 × 10²¹ V/m² where it is small."]}, "run_times": {"this_property": ["r²SCAN single point with electric field gradients, 2 runs (16 atoms): 16 s (378 k-points) and 20 s (704 k-points) on 16 vCPUs (AMD EPYC).", "r²SCAN single point (16 atoms, 378 k-points): 26 s on 16 vCPUs (AMD EPYC).", "Together these used 17 vCPU-minutes."]}}